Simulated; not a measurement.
{"formula": "LaPd2As2", "space_group": "I4/mmm", "property": "relaxed structure and ground state", "method": {"name": "AM05", "program": "VASP 6.6.1", "in_general": "The crystal is relaxed with density functional theory in VASP, a plane-wave PAW code, using AM05, a GGA functional, with spin. DFT starts from a learned potential's guess (PET-MAD or PET-OMat) where that lies near the starting structure, and from the starting structure too where the guess goes far. A few collinear magnetic orders are tried wherever a moment survives, and the relaxation keeps the starting symmetry unless such an order lowers it. All this is at 0 K, for perfectly ordered crystals, without zero-point energy, spin–orbit coupling, a Hubbard U or long-range dispersion forces. VASP gives the energies, forces and stresses, and our own optimiser moves the atoms and the cell, with the stress corrected for the finite cutoff."}, "structure": {"cell": {"a": 4.276, "c": 10.361}, "sites": [["La", "2a", 0, 0, 0], ["Pd", "4d", 0, 0.5, 0.25], ["As", "4e", 0, 0, 0.3792]], "relaxed_in": "AM05", "starting_structure": "a calculated one from the Materials Project", "before_relaxation": {"space_group": "I4/mmm", "cell": {"a": 4.33, "c": 10.443}, "sites": [["La", "2a", 0, 0, 0], ["Pd", "4d", 0, 0.5, 0.25], ["As", "4e", 0, 0, 0.3796]]}}, "values": {"volume_Å3_per_atom": 18.94, "density_g_per_cm3": 8.79, "formation_energy_eV_per_atom": -0.948, "band_gap_eV": 0.0, "magnetic_order": "none"}, "notes_on_the_results": {"notes": ["Relaxed LaPd₂As₂: space group I4/mmm, 5 atoms in the primitive cell, 18.94 Å³ per atom, 8.79 g/cm³", "Neighbours: La has 8 As at 3.27 Å and 8 Pd at 3.36 Å [2 more As at 3.93 Å]. Pd has 4 As at 2.52 Å, 4 Pd at 3.02 Å and 4 La at 3.36 Å [PdAs₄ tetrahedron, angles 106 to 116°]. As has 1 As at 2.50 Å, 4 Pd at 2.52 Å and 4 La at 3.27 Å.", "Formation energy: −0.948 eV per atom, from double hcp La (space group P6_3/mmc), fcc Pd (space group Fm-3m) and grey As (space group R-3m).", "Magnetism: no moments. No lower state came from starting with parallel spins.", "Band gap (AM05): none, so it is a metal. The density of states at the Fermi level, averaged over about 0.1 eV, is 0.30 per eV per atom."]}, "run_times": {"this_calculation": ["VASP, AM05 single point, 4 runs (5 atoms): from 18 s (243 k-points, light settings) to 46 s (75 k-points, spin-polarised, light settings) on 16 vCPUs, summing to 2.1 min.", "The learned potential PET-OMat, finite-difference Hessian to precondition DFT's relaxation, 2 runs (5 atoms): 11 s each on 4 vCPUs (AMD EPYC).", "VASP, AM05 relaxation, 2 runs (5 atoms): 1.9 min (200 k-points, 4 steps) and 2.0 min (512 k-points, 3 steps) on 16 vCPUs (AMD EPYC).", "VASP, AM05 single point with band energies (5 atoms, 512 k-points, bands at 128 k-points): 74 s on 16 vCPUs (AMD EPYC).", "Together these used 1.9 vCPU-hours."]}}